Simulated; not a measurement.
{"property": "capture of carriers at a defect's level", "host": "4H-SiC", "formula": "SiC", "space_group": "P6_3mc", "defect": "O on a site of C next to a vacancy of Si", "symbol": "O_C–v_Si", "level": "(0/-1)", "lies_on": "the hexagonal site of C and the quasi-cubic site of Si", "series": ["Capture at the levels of O_C–v_Si in 4H-SiC", "Capture at the (0/-1) level of O_C in 4H-SiC, alone and with a neighbouring defect", "Capture at the (0/-1) level of v_Si in 4H-SiC, alone and with a neighbouring defect"], "method": "Every value is calculated by DFT, and not measured, in our plane-wave PAW DFT code. Each is under its method's name: the screened hybrid HSE06; DD-r²SCAN, which is r²SCAN with a share of 1/ε∞ = 0.151 of unscreened exact exchange; the middle-range hybrid HISS; or plain r²SCAN, whose gap is too narrow. The cell has 160 sites, on r²SCAN's lattice, with a shifted 2×2×2 k-mesh and smooth cutoffs centred on 510 eV (HSE06 and HISS) and 540 eV (DD-r²SCAN and r²SCAN). Each charge's start came from a search of many sites, shapes and spins in r²SCAN and HSE06, on an earlier build. HSE06 relaxed those starts. To find two states that a downhill path joins, one charge's structure is then given the other charge and relaxed. Each method relaxed both states at those spins, and followed each along the line through the minima, with closed shells kept unpolarised. Lower electronic states were searched for at both minima's structures, and not at the other points. The points take a looser SCF tolerance than the default, which moved a test's energy by under 0.2 meV. Where the carrier leaves its orbital on the defect, the difference of the two curves is extended as a straight line. Levels have Kumagai and Oba's correction (Phys. Rev. B 89, 195205), and count from that method's own band edges. The ions beyond the cell are added, as a second vibration that a point charge displaces, to the relaxation energies, Huang–Rhys factors, light, barriers and cross-sections. Cross-sections follow Alkauskas, Yan and Van de Walle (Phys. Rev. B 90, 075202), on each method's anharmonic curves. All take HSE06's electron–phonon coupling with the bands within 26 meV of the edge, uncorrected for the cell's charge, and a point charge's Sommerfeld factor at HSE06's harmonic mean mass. That analysis is by our own code. There is no spin–orbit coupling, dispersion term, vibrational entropy or narrowing of the gap by vibrations.", "lab_check": {"result": "This kind missed most of the marks that were set before it was compared with measurements. Only its levels passed. The figures are HSE06's, mostly for Si, Ge and GaN, and no gate oxide or silicon nitride was checked.", "levels": "Passed in HSE06 and DD-r²SCAN, and missed in the other two. 55 of 57 were found, and missed by 0.13 eV on average (10% of the gap), and by up to 0.67. DD-r²SCAN's missed by 0.13, HISS's by 0.18 and r²SCAN's by 0.28. Differences within a host missed by 0.14 eV, which is 90% of their mean size, though those over 0.2 eV had the right sign in 93% of pairs. The only three in oxides (Ga₂O₃ and ZnO) were all about 0.4 eV too shallow (34 to 71% of their depth). HSE06's gaps of GaN and AlN are 8% too narrow, and the other hybrids' 5 to 16% too wide. Oxides' gaps may be further off.", "relaxation_energies": "Missed. 20 were too large by 0.17 eV on average (53% of the measured mean), as an offset and not a factor, and the other hybrids' were larger still. In GaN about 0.07 eV of that comes from how the measured ones are defined. Changes within a host were good to 28%, and those over 0.1 eV had the right sign in 96% of pairs. Ten phonon energies were 37% too low, largely as they leave out the ions beyond the cell.", "light": "Missed. All 16 energies were too low, by 0.45 eV on average (17%; DD-r²SCAN's missed by 12% and HISS's by 11%) and by up to 1.3 in ZnO, though changes over 0.2 eV within a host all had the right sign. Ten widths in GaN were within 11% on average, but their order was unreliable.", "cross_sections": "Missed badly. 30 of 44 got a value. The 16 that release under three times their relaxation energy were off by a median factor of 10, and by up to 10⁵. The other 14 were off by a median factor of about 6,000, and by up to 10¹⁰ or more, nearly all too low, as were all 7 at attractive centres.", "barriers": "Missed. The cross-sections' own had a value for only 11, which missed by 0.02 eV on average, or as much as their size. Of the 16 classical barriers on the curves, 8 were under 0.1 eV, and the rest were 0.12 to 2.3 eV. So a high barrier or a small cross-section here doesn't show that the real capture is slow."}, "known_error": "A random sample, of 69 levels of 25 defects, was repeated in HSE06 in a cell about twice as large, at one k-point. In gaps over 2 eV the levels moved by 0.3% of the gap on average, the relaxation energies by 1.5% of their mean and the barriers by 5% of theirs. In narrower gaps those were 1.3%, 7% and 27%, the last mostly in a few cases. Cross-sections typically moved under twofold, but at worst by over 10⁵ (in Ge). By the later, fuller set of those repeats, about one in nine distances between the minima, and one in seven Huang–Rhys factors, moved by 10% or more. Searching 26 crossings in all coordinates changed their barriers by about 20% of their mean, and lowered 5 by over 0.1 eV. In a small cell, VASP's HSE06 repeated 172 sums of the two relaxation energies to 0.3% of their mean in the wider gaps, and to 0.5% in the narrower. In one more it ended in another electronic state, and was 55% higher. A barrier that rests on an extended curve is rough. Searching 61 defects again, with three times the random moves, found a lower state at 7 of their 183 stable charges (4%).", "definitions": "Q is the mass-weighted distance along the straight line from the higher charge's minimum (x = 0) to the lower's (x = 1). A charge's relaxation energy is its energy at the other's structure above its own minimum. Its phonon energy is from the cell's curvature along Q about that minimum, and its Huang–Rhys factor counts the phonons in its relaxation. A barrier on the curves is the least classical energy at which the two states meet, with the carrier at its band's edge. Tunnelling or a crossing off the line can make a real activation energy far lower, and a repulsive centre's field adds to it. Marcus's is (released − λ)²/4λ, for the mean relaxation energy λ, where the two are within twofold. A capture is inverted if it releases more than the final charge's relaxation energy. Light's energies are vertical ones, between the level and that band's edge. They're given where they lie in the gap and both charges keep the carrier on the defect, and don't show that it glows. A width is at half height, for a Gaussian. It takes one vibration along the line for all those in the cell, and so is narrower than they would give wherever soft and stiff ones both take part. A cross-section is for direct capture by many phonons alone, into one final structure, and is the coefficient over √(3kT/m), with the density-of-states mass. It leaves out capture through excited or hydrogen-like states, other vibrations, Auger capture and light, so a real one can be far larger. The carrier is taken to be in its band, though many oxides trap holes by themselves. A host's atom between the sites, with an empty site beside it, has sometimes just swung aside by about 1 Å, with its bonds whole. A small v is a vacancy.", "band_gap_eV": {"HSE06": 3.14, "DD-r²SCAN": 3.5, "HISS": 3.68, "r²SCAN": 2.61}, "level_above_valence_band_eV": {"HSE06": 1.97, "DD-r²SCAN": 2.13, "HISS": 2.29, "r²SCAN": 1.62}, "distance_between_the_minima_u½Å": {"HSE06": 0.72, "DD-r²SCAN": 0.72, "HISS": 0.77, "r²SCAN": 0.67}, "longest_move_of_an_atom_Å": {"HSE06": 0.05, "DD-r²SCAN": 0.06, "HISS": 0.07, "r²SCAN": 0.05}, "part_of_each_relaxation_energy_from_ions_beyond_the_cell_eV": 0.09, "states": [{"charge": 0, "net_spin_μB": 2, "structure_in_HSE06": "One O lies 0.33 Å from a 4-fold site of C, with 3 Si at 1.83 Å. A 4-fold site of Si is empty, 2.22 Å from the O.", "relaxation_energy_eV": {"HSE06": 0.33, "DD-r²SCAN": 0.35, "HISS": 0.4, "r²SCAN": 0.3}, "phonon_energy_meV": {"HSE06": 61, "DD-r²SCAN": 63, "HISS": 67, "r²SCAN": 62}, "Huang_Rhys_factor": {"HSE06": 4.7, "DD-r²SCAN": 4.8, "HISS": 5.4, "r²SCAN": 4.1}}, {"charge": -1, "net_spin_μB": 1, "structure_in_HSE06": "One O lies 0.33 Å from a 4-fold site of C, with 3 Si at 1.83 Å. A 4-fold site of Si is empty, 2.21 Å from the O.", "relaxation_energy_eV": {"HSE06": 0.33, "DD-r²SCAN": 0.35, "HISS": 0.42, "r²SCAN": 0.29}, "phonon_energy_meV": {"HSE06": 66, "DD-r²SCAN": 68, "HISS": 70, "r²SCAN": 65}, "Huang_Rhys_factor": {"HSE06": 4.4, "DD-r²SCAN": 4.6, "HISS": 5.5, "r²SCAN": 3.8}}], "electron_capture": {"reaction": "O_C–v_Si(0) + e⁻ → O_C–v_Si(-1)", "centre": "neutral", "energy_released_eV": {"HSE06": 1.17, "DD-r²SCAN": 1.37, "HISS": 1.39, "r²SCAN": 0.99}, "barrier_rests_on_an_extended_curve_in": "HSE06, DD-r²SCAN, HISS and r²SCAN", "Marcus's_barrier_eV": {"HSE06": 0.53, "DD-r²SCAN": 0.75, "HISS": 0.58, "r²SCAN": 0.41}, "emitted_light_eV": {"HSE06": 0.84, "DD-r²SCAN": 1.02, "HISS": 0.97, "r²SCAN": 0.7}, "its_width_at_0_K_eV": {"HSE06": 0.34, "DD-r²SCAN": 0.37, "HISS": 0.42, "r²SCAN": 0.33}, "absorbed_light_that_frees_the_carrier_eV": {"HSE06": 1.5, "DD-r²SCAN": 1.72, "HISS": 1.78, "r²SCAN": 1.29}, "doubts_on_the_cross_section": "In HSE06 the capture releases over three times its relaxation energy, where one vibration gives far too little, and other routes usually take over.", "direct_multiphonon_cross_section_at_300_K_cm²": {"HSE06": 3e-20, "DD-r²SCAN": 4.1e-21, "HISS": 3.7e-20, "r²SCAN": 1.5e-19}, "its_range_among_the_hybrids_in_decades": 1.0, "in_HSE06": {"coupling_eV_per_u½Å": 0.0076, "coupling_taken_at": "O_C–v_Si(-1)", "Sommerfeld_factor_at_300_K": 1.0, "coefficient_at_300_K_cm³_per_s": 5.8e-13, "cross_section_cm²": {"150 K": 2.8e-20, "450 K": 4.7e-20}, "its_activation_energy_near_300_K_eV": 0.02}}, "hole_capture": {"reaction": "O_C–v_Si(-1) + h⁺ → O_C–v_Si(0)", "centre": "attractive", "energy_released_eV": {"HSE06": 1.97, "DD-r²SCAN": 2.13, "HISS": 2.29, "r²SCAN": 1.62}, "barrier_rests_on_an_extended_curve_in": "DD-r²SCAN and HISS", "barrier_on_the_curves_eV": {"HSE06": "over 2.5", "DD-r²SCAN": "over 2.5", "HISS": "over 2.5"}, "Marcus's_barrier_eV": {"HSE06": 2.02, "DD-r²SCAN": 2.27, "HISS": 2.17, "r²SCAN": 1.5}, "emitted_light_eV": {"HSE06": 1.64, "DD-r²SCAN": 1.78, "HISS": 1.9, "r²SCAN": 1.32}, "its_width_at_0_K_eV": {"HSE06": 0.38, "DD-r²SCAN": 0.38, "HISS": 0.39, "r²SCAN": 0.36}, "absorbed_light_that_frees_the_carrier_eV": {"HSE06": 2.3, "DD-r²SCAN": 2.48, "HISS": 2.72, "r²SCAN": 1.9}, "doubts_on_the_cross_section": "In HSE06 the capture releases over three times its relaxation energy, where one vibration gives far too little, and other routes usually take over. An attractive centre often captures much faster through its hydrogen-like states.", "direct_multiphonon_cross_section_at_300_K_cm²": {"HSE06": 1.2e-23, "DD-r²SCAN": "under 1e-24", "HISS": "under 1e-24", "r²SCAN": 2.7e-21}, "in_HSE06": {"coupling_eV_per_u½Å": 0.02, "coupling_taken_at": "O_C–v_Si(0)", "Sommerfeld_factor_at_300_K": 13.0, "coefficient_at_300_K_cm³_per_s": 1.1e-16, "cross_section_cm²": {"150 K": 1.3e-23, "450 K": 2.4e-23}, "its_activation_energy_near_300_K_eV": 0.02}}, "agreement_between_methods": {"the_level_lies": {"in the gap's upper half": "HSE06, DD-r²SCAN, HISS and r²SCAN"}, "the_lower_barrier_on_the_curves_is": {"the electron's": "HSE06, DD-r²SCAN, HISS and r²SCAN"}, "the_electron's_capture_is": {"inverted": "HSE06, DD-r²SCAN, HISS and r²SCAN"}, "the_hole's_capture_is": {"inverted": "HSE06, DD-r²SCAN, HISS and r²SCAN"}, "range_of_λ_among_the_hybrids_as_percent_of_its_mean": 21}, "atoms_in_HSE06": {"orbital_that_takes_the_carrier": "By Löwdin's projections at x = 0.5 and one k-point, which can make like atoms differ, it has 38% on C2 (mostly p) and 30% on C1 (mostly p), and 5% on the half of the atoms that is furthest from the defect.", "bonds_and_near_distances_that_change_most_Å_from_0_to_-1": ["Si7–C2 1.836 → 1.778", "Si4–C1 1.826 → 1.783", "Si6–C2 1.825 → 1.785", "C2–Si9 1.827 → 1.787", "C3–C1 3.294 → 3.328", "Si5–C1 1.826 → 1.796", "C2–C1 3.290 → 3.317", "C4–Si7 1.893 → 1.920", "C3–C2 3.341 → 3.366"], "shortest_distances_between_a_vacancy's_neighbours_Å": ["C–C 3.29 → 3.32 (3.08 in the perfect crystal)", "C–C 3.29 → 3.33 (3.08 in the perfect crystal)", "C–C 3.34 → 3.37 (3.08 in the perfect crystal)", "O–C 3.46 → 3.45 (3.08 in the perfect crystal)", "C–O 3.49 → 3.48 (3.08 in the perfect crystal)", "C–O 3.50 → 3.52 (3.08 in the perfect crystal)"], "columns": "atom | place at x = 0, in Å from the defect's middle | move to x = 1, in Å | moments at x = 0 and 1, in μB | Bader charges likewise", "nearest_atoms": ["Si1 | -0.66 0.38 -2.18 | 0.01 -0.01 0.00 | 0.00 0.00 | 2.93 2.92", "Si2 | -2.22 -0.51 0.36 | 0.01 -0.01 0.00 | 0.00 0.00 | 2.93 2.92", "Si3 | -0.66 2.18 0.36 | 0.00 -0.01 0.01 | 0.00 0.00 | 2.93 2.93", "C1 | 0.92 -0.53 2.38 | -0.01 0.03 0.00 | 0.36 0.05 | -2.48 -2.74", "C2 | 0.92 -2.46 -0.29 | 0.00 0.01 -0.02 | 0.46 0.05 | -2.38 -2.75", "C3 | 2.59 0.44 -0.29 | 0.03 0.02 -0.02 | 0.46 0.54 | -2.38 -2.30", "Si4 | 0.92 1.23 2.87 | 0.00 -0.02 0.01 | 0.03 0.00 | 2.86 2.87", "Si5 | -0.60 -1.41 2.87 | 0.03 0.02 -0.01 | 0.03 0.01 | 2.86 2.86", "Si6 | -0.62 -3.17 0.39 | 0.04 0.01 -0.03 | 0.04 0.01 | 2.88 2.88", "Si7 | 0.91 -2.30 -2.12 | 0.00 -0.02 0.03 | 0.05 0.00 | 2.86 2.87", "Si8 | 2.44 -1.41 2.88 | -0.04 0.02 -0.01 | 0.03 0.00 | 2.87 2.86", "Si9 | 2.45 -3.17 0.38 | -0.05 0.01 -0.03 | 0.04 0.00 | 2.88 2.88", "C4 | 0.88 -0.51 -2.72 | 0.00 -0.01 -0.01 | 0.02 0.02 | -2.83 -2.83"]}, "curves_in_HSE06": {"columns": "x | Q in u½Å | the cell's energy in eV above its own minimum, of O_C–v_Si(0) | of O_C–v_Si(-1). Brackets mark a point that the curve leaves out, as one charge's electrons are changing their state there or before it, and a dash one that wasn't obtained.", "points": ["-3.55 | -2.55 | 2.600 | –", "-2.60 | -1.86 | 1.401 | –", "-1.67 | -1.19 | 0.588 | –", "-0.77 | -0.55 | 0.131 | (0.504)", "0.00 | 0.00 | 0.000 | 0.245", "0.25 | 0.18 | 0.015 | 0.144", "0.50 | 0.36 | 0.059 | 0.066", "0.75 | 0.54 | 0.135 | 0.017", "1.00 | 0.72 | 0.243 | 0.000", "1.73 | 1.24 | 0.749 | 0.149", "2.45 | 1.76 | 1.553 | 0.612", "3.17 | 2.27 | 2.662 | 1.411", "3.90 | 2.80 | 4.136 | 2.612"]}, "host_crystal": {"primitive_cell_Å": ["3.0779 0.0000 0.0000", "-1.5390 2.6655 0.0000", "0.0000 0.0000 10.0772"], "supercell_matrix": [[0, 4, 0], [2, -1, -1], [-5, -2, 0]], "nearest_image_Å": 12.3, "means_over_directions_in_r²SCAN": {"optical_permittivity": 6.64, "static_permittivity": 10.0, "mean_longitudinal_optical_phonon_meV": 121}, "masses_of_one_band_and_valley_in_HSE06": {"electron": {"density_of_states": 0.35, "harmonic_mean": 0.34}, "hole": {"density_of_states": 1.6, "harmonic_mean": 0.68}}}, "run_times": ["HSE06 relaxation and search for lower electronic states in our DFT code, 2 runs (159 atoms): 35 to 40 s each on one H200.", "HSE06 relaxation and search for lower electronic states in our DFT code (159 atoms): 31 s on one H100.", "HSE06 in our DFT code: both charges' relaxations, the points of both curves, and the searches for lower electronic states (159 atoms): 270 s on one H200.", "HSE06 relaxation of the perfect supercell, and band edges in the primitive cell, in our DFT code (160 atoms): 17 s on one H200.", "HSE06 electron–phonon couplings with the band edges in our DFT code (159 atoms): 194 s on one H200.", "DD-r²SCAN in our DFT code: both charges' relaxations, the points of both curves, and the searches for lower electronic states (159 atoms): 297 s on one H200.", "DD-r²SCAN relaxation of the perfect supercell, and band edges in the primitive cell, in our DFT code (160 atoms): 22 s on one H200.", "HISS in our DFT code: both charges' relaxations, the points of both curves, and the searches for lower electronic states (159 atoms): 374 s on one H200.", "HISS relaxation of the perfect supercell, and band edges in the primitive cell, in our DFT code (160 atoms): 24 s on one H200.", "r²SCAN in our DFT code: both charges' relaxations, the points of both curves, and the searches for lower electronic states (159 atoms): 1,139 s on 32 vCPUs (AMD EPYC).", "r²SCAN relaxation of the perfect supercell, and band edges in the primitive cell, in our DFT code (160 atoms): 27 s on 32 vCPUs (AMD EPYC)."]}